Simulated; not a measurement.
{"formula": "BaCa4Mg5", "space_group": "P4/mmm", "property": "relaxed structure and formation energy", "method": {"name": "r²SCAN", "program": "dft", "known_error": "On alloys and other crystals with few anions or none in our tests, it missed measured formation enthalpies by 0.05 eV per atom and volumes by 1.5% on average. Its competing phases and elements may have used any of our builds. Put on one zero, their energies agreed within 0.13 meV per atom in nine of ten, but about one magnetic run in fifty ended in another state."}, "notes": ["A learned potential took the relaxation's first steps, and DFT finished it. No distortion of lower symmetry was looked for, except any that an order of spins or orbitals brings, so the crystal may be unstable against one.", "The hull is built from a list of measured and predicted phases of these elements, in the same method. Most of those were relaxed by a learned potential and then loosely by DFT, which in a few left the potential's cell as it was.", "The states at the Fermi level are averaged over about 0.1 eV.", "A label such as Ca1 counts that element's sites, in the structure's order.", "The formation energy is relative to bcc Ba, fcc Ca and hcp Mg.", "Our list of phases has no other structure of this formula, so none was compared."], "values": {"formation_energy_eV_per_atom": -0.069, "energy_above_hull_meV_per_atom": 30, "cohesive_energy_eV_per_atom": 1.96, "band_gap_eV": 0.0, "states_at_fermi_level_per_eV_per_atom": 0.77, "unenhanced_sommerfeld_coefficient_mJ_per_K2_per_mol_of_atoms": 1.81, "density_g_per_cm3": 2.09, "volume_Å3_per_atom": 33.24, "magnetic_order": "none", "dimensions_of_bonding": 3, "is_polar": false, "nearest_neighbours_Å": {"Ca–Mg": 3.42, "Ba–Mg": 3.78}, "neighbours": {"Ba": "8 Mg at 3.78 Å and 4 Ba at 4.03 Å", "Ca1": "8 Mg (4 at 3.42 and 4 at 3.46 Å) and 1 Ca at 3.91 Å", "Ca2": "8 Mg (4 at 3.45 and 4 at 3.46 Å) and 6 Ca (1 at 3.89, 1 at 3.91 and 4 at 4.03 Å)", "Mg1": "8 Ca at 3.45 Å", "Mg2": "4 Ca at 3.42 Å and 4 Ba at 3.78 Å", "Mg3": "8 Ca at 3.46 Å"}, "shortest_distances_of_other_pairs_Å": {"Mg–Mg": 3.83}, "lowest_mixture_of_other_formulas": [{"formula": "CaMg2", "space_group": "P6_3/mmc", "share_of_atoms": 0.75, "formation_energy_eV_per_atom": -0.131, "structure_is_from": "the Materials Project"}, {"formula": "Ca", "share_of_atoms": 0.15}, {"formula": "Ba", "share_of_atoms": 0.1}], "energy_above_that_mixture_meV_per_atom": 30}, "structure": {"cell": {"a": 4.034, "c": 20.424}, "sites": [["Ba", "1a", 0, 0, 0], ["Ca", "2g", 0, 0, 0.2133], ["Ca", "2g", 0, 0, 0.4048], ["Mg", "1d", 0.5, 0.5, 0.5], ["Mg", "2h", 0.5, 0.5, 0.1212], ["Mg", "2h", 0.5, 0.5, 0.3088]], "relaxed_in": "r²SCAN", "before_relaxation": {"source": "a calculated one from the Alexandria database", "space_group": "P4/mmm", "cell": {"a": 4.021, "c": 20.439}, "sites": [["Ba", "1a", 0, 0, 0], ["Ca", "2g", 0, 0, 0.2138], ["Ca", "2g", 0, 0, 0.4045], ["Mg", "1d", 0.5, 0.5, 0.5], ["Mg", "2h", 0.5, 0.5, 0.1201], ["Mg", "2h", 0.5, 0.5, 0.3093]]}}, "notes_on_the_results": {"notes": ["The relaxed crystal is itself among the listed phases, one from Alexandria.", "No moments survive from a start with parallel spins."]}, "run_times": {"relaxation_and_ground_state": ["The learned potential PET-MAD, first guess at the structure, which DFT may not use (10 atoms): 10 s on 4 vCPUs (AMD EPYC).", "r²SCAN single point, 4 runs (10 atoms): from 7 s (98 k-points, light settings) to 17 s (32 k-points, spin-polarised) on 4 vCPUs (AMD EPYC), summing to 54 s.", "r²SCAN relaxation (10 atoms, 128 k-points, 4 steps): 10 s on 16 vCPUs (AMD EPYC).", "r²SCAN single point with band energies (10 atoms, 128 k-points, bands at 96 k-points): 10 s on 16 vCPUs (AMD EPYC).", "Together these used 9.6 vCPU-minutes."]}}